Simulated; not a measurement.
{"formula": "CuNiI4", "space_group": "C2", "property": "magnetic ground state among collinear orders", "method": {"name": "r²SCAN+U+rVV10 (U = 3 eV on Cu and 2.4 eV on Ni)", "program": "dft", "known_error": "On oxides and halides with a U in our tests, it told rightly whether a magnet has a net moment or is an antiferromagnet in 158 of 184, missed measured ordered moments by 0.3 μB on average, and gave an order to 10 of 11 that really have none. Its competing phases and elements may have used any of our builds. Put on one zero, their energies agreed within 0.13 meV per atom in nine of ten, but about one magnetic run in fifty ended in another state."}, "notes": ["The moments are spins alone, and a site's is that within a sphere whose radius is about 0.4 of its atom's shortest bond.", "A label such as I1 counts that element's sites, in the structure's order.", "The values with spin–orbit coupling rest on a further run, with no atom moved and the spins started along c. All the others leave it out.", "The polarisation is averaged over about 0.1 eV.", "Moments that are too large can reverse the polarisation's sign, as they do in iron.", "With a U, an order of the d orbitals can distort a crystal far more than it really does."], "caution": "Some of these results are doubtful; see the notes after them.", "structure": {"cell": {"a": 8.329, "b": 10.904, "c": 5.943, "beta": 133.48}, "sites": [["Cu", "2a", 0, 0, 0], ["Ni", "2b", 0, 0.264, 0.5], ["I", "4c", 0.2434, 0.8697, 0.9727], ["I", "4c", 0.2484, 0.623, 0.4931]], "relaxed_in": "r²SCAN+U+rVV10 (U = 3 eV on Cu and 2.4 eV on Ni)", "starting_structure": "a calculated one from the Alexandria database"}, "values": {"magnetic_order": "ferromagnetic", "kind_of_order_is_decided_in_this_method": true, "net_moment_μB_per_formula_unit": 1.2, "magnetisation_T": 0.072, "site_moments_μB": {"Cu": -0.1, "Ni": 1.5, "I1": -0.05}, "spin_polarisation_at_fermi_level_percent": 59, "with_spin_orbit": {"sizes_of_spin_moments_μB": {"Ni": 1.5}, "net_spin_moment_μB_per_formula_unit": 1.42}, "without_it_on_the_same_k_points": {"sizes_of_spin_moments_μB": {"Ni": 1.5}, "net_spin_moment_μB_per_formula_unit": 1.25}, "list_of_orders": [{"order": "parallel spins", "energy_meV_per_magnetic_atom": 0}, {"order": "spins opposed in all of the Ni–Ni pairs at 5.95 Å, all at 6.04 Å and none at 6.86 Å", "energy_meV_per_magnetic_atom": 11.5}, {"order": "spins opposed in half of the Ni–Ni pairs at 5.95 Å, none at 6.04 Å and 1/4 at 6.86 Å", "energy_meV_per_magnetic_atom": 13.5}, {"order": "spins opposed in all of the Ni–Ni pairs at 5.95 Å, none at 6.04 Å and half at 6.86 Å", "energy_meV_per_magnetic_atom": 24}]}, "ground_state": {"method": "r²SCAN+U+rVV10", "program": "dft", "energy_above_hull_meV_per_atom": 133}, "notes_on_the_results": {"notes": ["By their coarse meshes of k-points, the list's energies can be several meV off.", "The crystal's relaxation began in space group I-4 with 6 atoms in the primitive cell, and didn't keep that symmetry.", "This is the lowest state found from 12 collinear starts. The list's distances and energies, per Ni, are from rougher runs with fewer k-points, on the structure relaxed from parallel spins. With the two compared states relaxed and with the full k-points, the best other state of short period lies 18.2 meV per Ni higher. An order that turns over less often, as with two layers up and two down, or unevenly, as with one spin in four, lies closer to parallel spins, at +17.1 meV per Ni with the full k-points, but isn't counted as the best other state. The list leaves out further states, from +26 up.", "The electrons with a U may settle in several states, and this is the lowest that a search found in this cell. The orbitals with a U have less symmetry than the starting structure, and the atoms were free to follow. A run that starts from free atoms' orbitals, with high parallel spins, ends instead in another metallic state. That lies 20 meV per atom above the lowest state that a search of the orbitals finds, with both on a starting guess that a learned potential had relaxed and DFT hadn't.", "The crystal comes out as a metal with its U, which suits insulators: a U favours moments, and an order of charges or orbitals that would open a gap can be missed."]}}